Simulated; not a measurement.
{"formula": "CoSe", "space_group": "P4/nmm", "property": "magnetic ordering temperature, exchange couplings and magnons", "method": {"name": "r²SCAN linear response, with a classical Monte Carlo", "program": "The DFT code and UppASD 6.0.2"}, "notes": ["The spins are turned slightly, with all the electrons free to relax, and the energy is mapped on E = −Σ J e·e over pairs of unit vectors, so a positive J favours parallel spins.", "The model leaves out anisotropy, which can hold a collinear order against a small gain.", "The Curie–Weiss temperature is much rougher than an ordering temperature, and can have the wrong sign where couplings compete.", "A coupling's neighbours are the number of such pairs that an atom of its first site has, on average.", "The remaining notes are on the crystal's structure and ground state.", "Without a U, r²SCAN+rVV10 can turn an insulating sulfide or selenide with moments into a metal, as r²SCAN did GaV₄S₈ in our tests, though most such metals had no gap in HSE06 either.", "r²SCAN+rVV10 can give a metal moments that are too large, or that the real one lacks, and can choose the wrong order.", "r²SCAN puts the magnetic metals Cr, Fe and Co too low in energy beside many of their compounds, so this crystal's energy above the hull may be too high."], "caution": "Some of these results are doubtful; see the notes after them.", "values": {"neel_temperature_K": null, "mean_field_temperature_K": null, "curie_weiss_temperature_K": -399, "model_keeps_the_order": false, "magnon_bandwidth_meV": null, "mean_spins_with_what_they_induce_μB": {"Co": 1.84}, "chief_couplings": [{"pair": "Co–Co", "distance_Å": 2.6, "neighbours": 2, "spins": "parallel", "J_meV": 27.7}, {"pair": "Co–Co", "distance_Å": 2.6, "neighbours": 2, "spins": "opposed", "J_meV": -26.0}, {"pair": "Co–Co", "distance_Å": 3.67, "neighbours": 4, "spins": "opposed", "J_meV": -13.6}, {"pair": "Co–Co", "distance_Å": 5.19, "neighbours": 2, "spins": "parallel", "J_meV": -12.3}, {"pair": "Co–Co", "distance_Å": 5.19, "neighbours": 2, "spins": "parallel", "J_meV": -3.9}, {"pair": "Co–Co", "distance_Å": 5.81, "neighbours": 4, "spins": "opposed", "J_meV": -8.0}, {"pair": "Co–Co", "distance_Å": 5.81, "neighbours": 4, "spins": "parallel", "J_meV": -1.4}, {"pair": "Co–Co", "distance_Å": 6.57, "neighbours": 8, "spins": "parallel", "J_meV": 1.6}, {"pair": "Co–Co", "distance_Å": 7.79, "neighbours": 2, "spins": "parallel", "J_meV": 4.8}, {"pair": "Co–Co", "distance_Å": 7.79, "neighbours": 2, "spins": "opposed", "J_meV": -0.7}, {"pair": "Co–Co", "distance_Å": 7.96, "neighbours": 16, "spins": "half opposed", "J_meV": {"from": -1.5, "to": 1.0}}]}, "structure": {"origin_choice": 2, "cell": {"a": 3.672, "c": 5.452}, "sites": [["Co", "2a", 0.75, 0.25, 0], ["Se", "2c", 0.25, 0.25, 0.2668]], "relaxed_in": "r²SCAN+rVV10", "starting_structure": "a calculated one from the Open Quantum Materials Database"}, "ground_state": {"method": "r²SCAN+rVV10", "program": "dft", "energy_above_hull_meV_per_atom": 106, "magnetic_order": "antiferromagnetic"}, "notes_on_the_results": {"notes": ["In this calculation it is a metal.", "All of one atom's couplings add up to: Co +164 meV. In such a sum each counts as positive where it favours this order. The model fades them out between 12 and 24 Å, and each sum is of the faded ones, though the chief couplings are given whole. Pairs that the crystal's symmetry relates have different couplings in this order, which no Heisenberg model on a rigid lattice would give. The couplings are therefore averaged for all but the magnons, and then add up to: Co +31.5 meV. In the model, parallel spins lie 67 meV per spin above this order, with the structure held.", "Cooled in UppASD, the model ends in a spiral or canted state, 15 meV per spin below this order. That gain is 49.3% of the cooled state's energy. In that state the Co–Co pairs at 3.67 Å that are opposed in this order have a mean cosine of −0.38, and the Co–Co pairs at 5.81 Å that are parallel in this order have a mean cosine of −0.71.", "In a classical Monte Carlo (UppASD) the cooled state orders at 157 K, against 234 K in mean field. Since that state isn't the collinear order that was calculated, neither of its temperatures is given as a value. Couplings from small turns may not hold so far from the calculated order, so they suggest only that turning some spins would lower it.", "The response is on a k-mesh of 600 points, with a smearing of 0.1 eV.", "A metal's distant couplings converge slowly. In our test on 142 metals of up to 16 atoms, by the force theorem, a k-mesh 1.5 times as fine, with the couplings faded out by 36 Å, changed the mean-field temperature by a median 1%. It changed those stiffnesses and magnon speeds that we would give as values by a median 3%, and one in ten by over 14%, and it reversed the order's stability against small turns in 9 of the metals.", "The remaining notes are on the crystal's structure and ground state.", "Another structure of this formula, one built by analogy with a form of MnSe, in space group F-43m, lies 73 meV per atom below the crystal.", "Another structure of this formula, one from the Materials Project in space group P6_3/mmc, lies 39 meV per atom below the crystal."]}, "run_times": {"this_property": ["r²SCAN single point (8 atoms, 120 k-points, spin-polarised, light settings): 8 s on 4 vCPUs (AMD EPYC).", "r²SCAN single point with exchange couplings (8 atoms, 600 k-points, spin-polarised): 15 min on 8 vCPUs (Intel Xeon).", "UppASD, classical Heisenberg Monte Carlo temperature scan with the model's ground state and spin waves (4 spins and 3,168 couplings per cell, supercells of some thousands of spins): 16 min on 4 vCPUs (AMD EPYC).", "Together these used 3.1 vCPU-hours."]}}